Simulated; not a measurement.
{"material": "amorphous SiO₂/largely crystalline HfO₂ with an oxide layer of 50% Ga and 50% Lu", "family": "dipole layers between amorphous silica and largely crystalline hafnia", "design": {"dopant": "Ga", "codopant": "Lu", "share": 50}, "added_cations_1e14_per_cm2": {"Ga": 3.63, "Lu": 3.63}, "method": "Learned potentials made this structure. NEP89 quenched the two films, and PET-MAD relaxed them, and then, with every mass set to 25 u, melted the middle of the stack at 5000 K, held it at 3200 K for 4.5 ps, cooled it to 1400 K in 9 ps and then to 100 K, and relaxed it. r²SCAN at 500 eV (PAW, Γ point, dipole correction) then relaxed it for up to 12 steps, towards 0.12 eV/Å. Atoms tagged 0 stayed where the potentials put them, and those tagged 2 moved as one body. The undoped stacks' and crystalline oxides' values were calculated beforehand in the DFT code, with the same PAW files. A threshold shift is the vacuum step of a blank, which is the same stack with a layer of HfO₂, less this stack's.", "check_against_measurements": "This method missed its check: for six elements, differences between mean shifts were 0.32 V off, where 0.25 was allowed and predicting no change gives 0.44. That supports a large change's direction, and not its size. The other quantities are unchecked. No measured shift was compared for Ga. No measured shift was compared for Lu.", "limits": "There is no silicon channel, gate metal or fixed charge, and the layer was put at the interface by hand. The potentials have no explicit long-range electrostatics. PET-MAD's energies favour large dipoles more than r²SCAN's do, so it probably exaggerates differences between layers. The slab's free faces can set its gap. The melt's height is fixed by an assumed volume for each oxide, which the added thickness mostly repeats.", "note": "This is one small glass. Its step scatters from glass to glass by 0.6 to 1.2 V, depending on the layer, so only the mean of many is a prediction. A state's shares are as the DFT code divides it among the atoms, and another division would give other shares.", "zero_of_the_shifts": "The blank only adds HfO₂ to HfO₂, which should shift nothing, yet its vacuum step lies 0.26 ± 0.05 V from that of the stack with no layer, for an unknown cause. So the zero of these shifts is unsure by about that much, and those from the blank were mostly more negative than the measured ones.", "threshold_shift_of_all_cells_V": {"mean": 0.022, "standard_error": 0.071, "cells": 127, "mean_from_the_stack_with_no_layer": 0.288}, "r2SCAN": {"vacuum_step_hafnia_less_silica_eV": -1.913, "slab_gap_eV": 3.96, "highest_filled_state_shares": {"O": 0.95, "Si": 0.03, "Hf": 0.0, "Lu": 0.01, "Ga": 0.0}, "lowest_empty_state_shares": {"O": 0.56, "Si": 0.04, "Hf": 0.16, "Lu": 0.03, "Ga": 0.2}, "threshold_shift_V": 0.329, "largest_force_left_eV_per_angstrom": 0.106, "dopants": {"Ga": {"effective_coordination_number": 3.93, "oxygen_bond_angstrom": 1.858, "share_of_its_oxygens_on_Si": 0.53, "share_of_its_oxygens_on_Hf": 0.47}, "Lu": {"effective_coordination_number": 5.49, "oxygen_bond_angstrom": 2.214, "share_of_its_oxygens_on_Si": 0.44, "share_of_its_oxygens_on_Hf": 0.68}}, "Si_O_Si_bridges": 41, "oxygens_on_one_Si": 14, "O_O_bonds": 0}, "structure_from_the_learned_potentials": {"cell_angstrom": [10.5, 10.5, 28.0], "elements": "O O Si O O O O Si O O O Si O O O Si O Si Si O O O O O O O Si O Si Si O O O Si O O Si O Si O Si O O O O Si O O Si O Si O O O O Si O O Si O O Si Si O O Si Si O Si Si O O O Hf O Hf O Hf Hf Hf Hf Hf O O O O O Hf O O O O O O O Hf O Hf O Hf O Hf O O Hf O Hf O Hf O O O Hf O O O O Hf O O O O O Hf O Hf Hf O O O Hf O Hf O O O O Hf O Hf O O O O Lu O O Ga O O O O O Lu O O Lu Ga O O O Ga Lu Ga", "tags": "01110110011110011111010011011001010100000110011000001100011110110000110111122212122222121112121122212221112212111122212212121121121111112222212111111111111111111111", "positions_angstrom": [[8.967, 6.445, 8.07], [1.344, 9.395, 11.904], [1.415, 3.398, 11.928], [4.957, 6.809, 9.586], [9.405, 0.626, 7.956], [9.598, 2.15, 16.96], [9.164, 4.894, 10.176], [9.169, 3.607, 6.201], [5.308, 5.463, 5.243], [6.024, 3.764, 13.97], [5.923, 7.11, 17.009], [6.797, 8.562, 11.264], [6.014, 9.791, 10.57], [7.286, 8.563, 7.834], [1.901, 3.538, 7.483], [9.171, 1.06, 11.361], [8.315, 0.027, 10.427], [2.057, 4.348, 8.893], [9.57, 10.354, 9.342], [2.607, 9.445, 9.442], [4.008, 9.13, 7.323], [3.649, 4.675, 8.996], [6.119, 5.39, 7.675], [0.86, 5.498, 8.744], [5.373, 1.948, 11.158], [9.509, 0.613, 12.893], [3.455, 10.267, 8.318], [7.925, 4.805, 12.523], [2.707, 9.224, 11.057], [6.698, 5.622, 6.123], [3.082, 10.198, 5.161], [10.49, 0.803, 10.345], [2.336, 0.606, 7.495], [7.725, 7.876, 14.018], [7.866, 4.524, 5.776], [1.637, 1.854, 12.228], [9.377, 0.523, 6.33], [7.292, 7.122, 5.768], [1.704, 3.716, 5.881], [3.676, 7.601, 5.028], [1.979, 0.696, 5.9], [3.19, 7.683, 11.335], [5.698, 7.559, 11.887], [3.804, 6.419, 7.207], [4.608, 0.813, 8.841], [2.258, 8.055, 14.854], [8.153, 4.636, 15.264], [8.884, 2.026, 5.877], [8.414, 7.812, 8.745], [9.402, 3.874, 7.786], [4.685, 5.792, 8.398], [0.396, 0.261, 5.752], [1.758, 3.646, 10.341], [4.516, 5.266, 11.733], [2.661, 4.949, 5.318], [9.754, 5.168, 8.691], [0.123, 4.007, 5.519], [8.588, 2.558, 11.324], [7.226, 4.891, 13.976], [7.548, 8.834, 12.714], [7.735, 7.72, 10.221], [7.172, 8.71, 6.2], [9.025, 4.103, 11.567], [7.701, 8.852, 15.323], [8.358, 9.813, 5.831], [4.127, 9.036, 5.706], [3.829, 6.07, 5.624], [2.122, 2.226, 5.324], [4.518, 6.749, 11.166], [4.985, 0.552, 10.504], [5.762, 9.239, 5.534], [9.727, 8.789, 8.969], [0.49, 7.192, 19.198], [7.866, 3.451, 17.081], [9.388, 7.357, 17.197], [4.104, 9.618, 21.438], [0.603, 5.737, 22.918], [2.352, 1.782, 22.541], [2.372, 0.842, 18.841], [7.6, 4.374, 21.448], [5.934, 5.89, 18.827], [2.353, 7.034, 22.546], [9.343, 5.784, 20.966], [7.605, 8.182, 22.972], [9.34, 0.534, 20.955], [0.602, 8.18, 22.968], [4.059, 1.998, 19.042], [0.602, 4.371, 21.443], [7.679, 9.94, 19.231], [7.484, 1.944, 15.502], [5.932, 9.821, 17.358], [5.855, 8.504, 21.157], [5.971, 4.384, 17.312], [2.351, 5.783, 20.962], [2.259, 7.545, 17.572], [0.559, 8.576, 17.671], [7.6, 2.929, 22.97], [7.602, 9.62, 21.438], [9.349, 3.258, 21.154], [9.312, 6.029, 18.914], [9.352, 8.504, 21.154], [0.601, 9.619, 21.439], [7.597, 0.487, 22.912], [0.558, 4.647, 19.302], [7.586, 8.634, 17.471], [0.606, 9.95, 19.22], [9.348, 1.784, 22.54], [5.851, 3.258, 21.156], [4.081, 3.495, 17.589], [5.854, 5.786, 20.964], [4.064, 9.971, 19.287], [2.369, 2.219, 16.977], [0.702, 3.513, 17.506], [7.532, 1.934, 18.524], [4.104, 0.484, 22.911], [2.354, 3.255, 21.151], [0.603, 2.927, 22.963], [9.335, 0.855, 18.78], [5.85, 0.535, 20.952], [4.103, 8.179, 22.968], [7.676, 4.638, 19.248], [2.353, 8.504, 21.154], [7.554, 7.212, 18.967], [5.854, 7.033, 22.551], [5.147, 1.867, 16.853], [2.649, 0.787, 15.4], [5.85, 1.78, 22.541], [3.748, 10.434, 11.417], [2.4, 4.695, 17.576], [0.594, 0.487, 22.911], [5.788, 0.773, 18.743], [0.634, 1.963, 18.957], [2.367, 6.122, 18.959], [9.317, 10.011, 17.197], [2.44, 10.143, 17.134], [9.475, 4.728, 17.334], [7.599, 5.737, 22.928], [9.351, 7.035, 22.55], [4.099, 2.927, 22.97], [4.102, 4.371, 21.445], [2.349, 0.532, 20.958], [0.804, 8.276, 15.633], [4.102, 5.737, 22.92], [4.228, 4.601, 19.313], [4.527, 3.333, 12.438], [4.24, 7.063, 19.079], [1.825, 6.634, 14.163], [0.921, 0.334, 12.885], [4.017, 4.835, 15.472], [0.864, 4.358, 15.513], [6.538, 6.469, 14.252], [10.475, 4.061, 12.299], [9.016, 6.967, 13.897], [4.145, 8.564, 17.592], [3.786, 7.749, 15.475], [2.496, 4.072, 12.956], [10.124, 6.158, 15.408], [5.041, 6.383, 15.51], [2.614, 9.564, 14.318], [0.789, 0.911, 14.752], [4.119, 1.772, 14.313], [2.365, 4.914, 14.605], [9.163, 0.645, 15.28], [5.717, 2.182, 15.111]]}, "structure_after_r2SCAN": {"cell_angstrom": [10.5, 10.5, 28.0], "elements": "O O Si O O O O Si O O O Si O O O Si O Si Si O O O O O O O Si O Si Si O O O Si O O Si O Si O Si O O O O Si O O Si O Si O O O O Si O O Si O O Si Si O O Si Si O Si Si O O O Hf O Hf O Hf Hf Hf Hf Hf O O O O O Hf O O O O O O O Hf O Hf O Hf O Hf O O Hf O Hf O Hf O O O Hf O O O O Hf O O O O O Hf O Hf Hf O O O Hf O Hf O O O O Hf O Hf O O O O Lu O O Ga O O O O O Lu O O Lu Ga O O O Ga Lu Ga", "tags": "01110110011110011111010011011001010100000110011000001100011110110000110111122212122222121112121122212221112212111122212212121121121111112222212111111111111111111111", "positions_angstrom": [[8.967, 6.445, 8.07], [1.477, 9.363, 11.908], [1.685, 3.395, 11.895], [5.04, 6.836, 9.549], [9.405, 0.626, 7.956], [10.126, 2.43, 16.819], [9.285, 4.85, 10.182], [9.169, 3.607, 6.201], [5.308, 5.463, 5.243], [6.456, 3.976, 13.911], [6.438, 7.405, 16.8], [6.899, 8.658, 11.22], [6.166, 9.856, 10.438], [7.286, 8.563, 7.834], [1.901, 3.538, 7.483], [9.416, 1.064, 11.368], [8.47, 0.066, 10.489], [2.061, 4.362, 8.872], [9.653, 10.358, 9.329], [2.615, 9.435, 9.43], [4.008, 9.13, 7.323], [3.651, 4.704, 9.02], [6.119, 5.39, 7.675], [0.86, 5.498, 8.744], [5.496, 1.955, 11.083], [9.842, 0.626, 12.878], [3.455, 10.267, 8.318], [8.294, 4.979, 12.467], [2.81, 9.187, 11.019], [6.698, 5.622, 6.123], [3.082, 10.198, 5.161], [10.659, 0.793, 10.278], [2.336, 0.606, 7.495], [8.166, 8.108, 13.88], [7.866, 4.524, 5.776], [1.97, 1.858, 12.184], [9.377, 0.523, 6.33], [7.292, 7.122, 5.768], [1.704, 3.716, 5.881], [3.676, 7.601, 5.028], [1.979, 0.696, 5.9], [3.274, 7.646, 11.284], [5.751, 7.749, 11.89], [3.804, 6.419, 7.207], [4.608, 0.813, 8.841], [2.758, 8.302, 14.612], [8.643, 4.925, 15.151], [8.884, 2.026, 5.877], [8.414, 7.812, 8.745], [9.402, 3.874, 7.786], [4.685, 5.792, 8.398], [0.396, 0.261, 5.752], [1.814, 3.61, 10.292], [4.808, 5.369, 11.744], [2.661, 4.949, 5.318], [9.754, 5.168, 8.691], [0.123, 4.007, 5.519], [8.811, 2.562, 11.426], [7.642, 5.109, 13.914], [7.726, 8.988, 12.604], [7.776, 7.707, 10.228], [7.172, 8.71, 6.2], [9.303, 4.101, 11.582], [8.236, 9.127, 15.159], [8.358, 9.813, 5.831], [4.127, 9.036, 5.706], [3.829, 6.07, 5.624], [2.122, 2.226, 5.324], [4.671, 6.825, 11.137], [5.074, 0.559, 10.443], [5.762, 9.239, 5.534], [9.737, 8.787, 8.956], [1.06, 7.5, 18.993], [8.419, 3.746, 16.949], [9.942, 7.632, 17.003], [4.701, 9.946, 21.225], [1.2, 6.065, 22.704], [2.948, 2.11, 22.328], [2.948, 1.141, 18.63], [8.196, 4.702, 21.235], [6.487, 6.199, 18.611], [2.949, 7.362, 22.333], [9.939, 6.112, 20.753], [8.201, 8.51, 22.759], [9.937, 0.862, 20.741], [1.199, 8.508, 22.755], [4.604, 2.318, 18.878], [1.199, 4.699, 21.23], [8.263, 10.231, 19.044], [8.011, 2.226, 15.367], [6.517, 10.125, 17.165], [6.452, 8.832, 20.944], [6.504, 4.684, 17.11], [2.948, 6.111, 20.749], [2.831, 7.828, 17.356], [1.125, 8.854, 17.469], [8.196, 3.257, 22.757], [8.198, 9.948, 21.225], [9.945, 3.586, 20.941], [9.886, 6.324, 18.704], [9.948, 8.832, 20.941], [1.198, 9.947, 21.226], [8.193, 0.815, 22.699], [1.131, 4.96, 19.101], [8.152, 8.922, 17.305], [1.208, 10.248, 19.009], [9.944, 2.112, 22.327], [6.447, 3.586, 20.943], [4.633, 3.788, 17.411], [6.45, 6.114, 20.751], [4.638, 10.278, 19.07], [2.929, 2.492, 16.762], [1.251, 3.798, 17.312], [8.096, 2.224, 18.386], [4.7, 0.812, 22.698], [2.95, 3.583, 20.938], [1.199, 3.255, 22.75], [9.914, 1.154, 18.585], [6.446, 0.863, 20.739], [4.699, 8.507, 22.755], [8.248, 4.935, 19.028], [2.949, 8.832, 20.941], [8.113, 7.501, 18.772], [6.45, 7.361, 22.337], [5.73, 2.15, 16.739], [3.083, 1.04, 15.205], [6.447, 2.108, 22.328], [3.891, 10.37, 11.364], [2.958, 4.97, 17.398], [1.191, 0.815, 22.698], [6.351, 1.082, 18.547], [1.223, 2.262, 18.769], [2.938, 6.425, 18.748], [9.876, 10.263, 17.04], [3.007, 10.417, 16.91], [10.043, 5.012, 17.148], [8.196, 6.065, 22.715], [9.948, 7.363, 22.337], [4.696, 3.255, 22.757], [4.699, 4.699, 21.232], [2.946, 0.86, 20.745], [1.328, 8.496, 15.434], [4.699, 6.065, 22.707], [4.803, 4.918, 19.108], [4.89, 3.418, 12.392], [4.81, 7.38, 18.876], [2.333, 6.865, 13.949], [1.272, 0.35, 12.87], [4.487, 5.119, 15.282], [1.376, 4.631, 15.344], [7.015, 6.703, 14.131], [10.747, 4.037, 12.323], [9.49, 7.265, 13.705], [4.715, 8.871, 17.372], [4.298, 8.063, 15.229], [2.819, 4.098, 12.851], [10.622, 6.44, 15.205], [5.501, 6.664, 15.324], [3.027, 9.829, 14.07], [1.186, 1.094, 14.684], [4.638, 1.959, 14.211], [2.852, 5.151, 14.388], [9.584, 0.839, 15.136], [6.245, 2.398, 14.993]]}, "run_times": ["melt and quench of 2 cells with the learned potential PET-MAD, 64 runs (164 atoms): 2,019 to 6,539 s each on 4 vCPUs (AMD EPYC, Intel Xeon).", "r²SCAN relaxation, 128 runs (164 atoms): 152 to 1,283 s each on 16 vCPUs (AMD EPYC, Intel Xeon).", "HSE06 single point, 3 runs (164 atoms): 629 to 732 s each on 16 vCPUs (AMD EPYC)."]}